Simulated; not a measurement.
{"formula": "Sc2Au3In", "space_group": "P-3m1", "property": "plasma frequency and Fermi velocity", "method": {"name": "r²SCAN", "program": "The DFT code and BoltzTraP2 26.3.1", "known_error": "In our tests on 28 metals, its plasma frequencies missed the measured ones by 13% in the median and were mostly too high, most of all in the magnets Fe and FeSn, at 1.7 and 2.6 times the measured."}, "notes": ["BoltzTraP2 interpolated the bands from 1791 irreducible k-points. The sums over the Fermi surface are at 300 K, without spin–orbit coupling. The plasma frequency is Drude's, unscreened. All electrons are taken to have one mean free path λ, which isn't calculated. Correlations that make electrons heavier are left out."], "values": {"plasma_frequency_eV": 3.52, "rms_fermi_velocity_1e5_m_per_s": 4.13, "resistivity_times_mean_free_path_1e-16_ohm_m2": 17.6, "lowest_plasma_frequency_eV": 3.04, "highest_plasma_frequency_eV": 3.73, "resistivity_times_mean_free_path_along_best_axis_1e-16_ohm_m2": 15.9, "resistivity_times_mean_free_path_along_worst_axis_1e-16_ohm_m2": 22.4}, "structure": {"cell": {"a": 4.764, "c": 11.807}, "sites": [["Sc", "1a", 0, 0, 0], ["Sc", "1b", 0, 0, 0.5], ["Sc", "2d", "1/3", "2/3", 0.1781], ["Au", "2c", 0, 0, 0.2381], ["Au", "2d", "1/3", "2/3", 0.4223], ["Au", "2d", "1/3", "2/3", 0.9387], ["In", "2d", "1/3", "2/3", 0.6698]], "relaxed_in": "r²SCAN", "starting_structure": "a calculated one from the Alexandria database"}, "ground_state": {"method": "r²SCAN", "program": "dft", "energy_above_hull_meV_per_atom": 53, "magnetic_order": "none"}, "notes_on_the_results": {"notes": ["The plasma frequency is 3.73 eV in the ab plane and 3.04 along c, with a root mean square of 3.52. On their own k-mesh, these sums have 0.54 states per eV and atom at the Fermi level.", "The resistivity times λ is 15.9 × 10⁻¹⁶ Ω m² in the ab plane and 22.4 along c, with a harmonic mean of 17.6."]}, "run_times": {"this_property": ["r²SCAN single point with band energies, 10 runs (12 atoms, 243 k-points): from 8 s (bands at 119 k-points) to 30 s (bands at 895 k-points) on 16 vCPUs (AMD EPYC), summing to 3.5 min.", "BoltzTraP2, band interpolation and Boltzmann transport, 5 runs (12 atoms, 7 bands): from 3 s (50 irreducible k-points) to 20 s (1,791 irreducible k-points) on 4 vCPUs (Intel Xeon), summing to 38 s.", "Together these used 58 vCPU-minutes."]}}